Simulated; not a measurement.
{"formula": "Rh5CuGa4", "space_group": "P4/mmm", "property": "plasma frequency and Fermi velocity", "method": {"name": "r²SCAN", "program": "The DFT code and BoltzTraP2 26.3.1", "known_error": "In our tests on 28 metals, its plasma frequencies missed the measured ones by 13% in the median and were mostly too high, most of all in the magnets Fe and FeSn, at 1.7 and 2.6 times the measured."}, "notes": ["BoltzTraP2 interpolated the bands from 2530 irreducible k-points. The sums over the Fermi surface are at 300 K, without spin–orbit coupling. The plasma frequency is Drude's, unscreened. All electrons are taken to have one mean free path λ, which isn't calculated. Correlations that make electrons heavier are left out."], "structure": {"cell": {"a": 2.996, "c": 14.881}, "sites": [["Rh", "1a", 0, 0, 0], ["Rh", "2g", 0, 0, 0.1996], ["Rh", "2g", 0, 0, 0.3984], ["Cu", "1d", 0.5, 0.5, 0.5], ["Ga", "2h", 0.5, 0.5, 0.1021], ["Ga", "2h", 0.5, 0.5, 0.3075]], "relaxed_in": "r²SCAN", "starting_structure": "a calculated one from the Open Quantum Materials Database"}, "values": {"plasma_frequency_eV": 4.19, "rms_fermi_velocity_1e5_m_per_s": 5.49, "resistivity_times_mean_free_path_1e-16_ohm_m2": 17.1, "lowest_plasma_frequency_eV": 3.48, "highest_plasma_frequency_eV": 4.5, "resistivity_times_mean_free_path_along_best_axis_1e-16_ohm_m2": 14.8, "resistivity_times_mean_free_path_along_worst_axis_1e-16_ohm_m2": 24.8}, "ground_state": {"method": "r²SCAN", "program": "dft", "energy_above_hull_meV_per_atom": 42, "magnetic_order": "none"}, "notes_on_the_results": {"notes": ["The plasma frequency is 4.50 eV in the ab plane and 3.48 along c, with a root mean square of 4.19. On their own k-mesh, these sums have 0.30 states per eV and atom at the Fermi level.", "The resistivity times λ is 14.8 × 10⁻¹⁶ Ω m² in the ab plane and 24.8 along c, with a harmonic mean of 17.1."]}, "run_times": {"this_property": ["r²SCAN single point with band energies (10 atoms, 324 k-points, bands at 70 k-points): 26 s on 4 vCPUs (AMD EPYC).", "r²SCAN single point with band energies, 10 runs (10 atoms, 324 k-points): from 11 s (bands at 156 k-points) to 26 s (bands at 320 k-points) on 16 vCPUs, summing to 2.7 min.", "BoltzTraP2, band interpolation and Boltzmann transport, 5 runs (10 atoms): from 8 s (12 bands, 156 irreducible k-points) to 69 s (13 bands, 2,530 irreducible k-points) on 4 vCPUs (AMD EPYC), summing to 1.9 min.", "Together these used 52 vCPU-minutes."]}}